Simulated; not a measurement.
{"formula": "Bi2MgF12", "space_group": "P-1", "property": "Seebeck coefficient against doping and temperature", "of": {"carriers": "holes"}, "method": {"name": "Boltzmann equation at a constant relaxation time, on r²SCAN's bands with spin–orbit coupling and without rVV10", "program": "The DFT code and BoltzTraP2 26.3.1", "known_error": "In our only tests with gaps over 1 eV in r²SCAN, on three oxides and TiCoSb, whose gaps reach 2.2 eV, it fell short of all 14 measured coefficients, typically by a third. Our checks add no k-points between the lines that a note describes, so a value can occasionally be off by several times what they show, above all where many bands cross near an edge, as in a supercell."}, "notes": ["Each mass is that of one parabolic band with as many holes and the same conductivity or Seebeck coefficient.", "The values without an axis are for grains of all orientations side by side. In so low a symmetry the axes are the conductivity's principal ones, which are found anew at each doping and temperature.", "While one sign of carrier conducts, the coefficient depends on how the relaxation time changes with energy, and not on its length. The second set of values has scattering in proportion to the density of states, which in doped crystals missed measurements by more, nearly always falling short, and sometimes had the wrong sign.", "Doping only moves the Fermi level in the static crystal's bands, which is crude at 10²¹ per cm³. Phonon drag and polarons are left out, and whether the crystal can be so doped or so heated isn't calculated.", "The remaining notes are on the crystal's structure and ground state.", "The gap of a halide in r²SCAN+rVV10 is typically 25 to 35% too narrow, by our tests."], "caution": "Some of these results are doubtful; see the notes after them.", "values": {"net_doping_per_cm3": [1e+18, 1e+19, 1e+20, 1e+21], "seebeck_coefficient_microvolt_per_K": {"300 K": [770, 572, 374, 183], "600 K": [864, 665, 467, 272], "900 K": [911, 713, 515, 317]}, "seebeck_coefficient_with_scattering_by_density_of_states_microvolt_per_K": {"300 K": [721, 523, 325, 132], "600 K": [813, 614, 416, 220], "900 K": [870, 671, 473, 276]}, "seebeck_coefficient_by_axis_microvolt_per_K": {"best conducting": {"300 K": [758, 559, 361, 167], "600 K": [841, 643, 444, 248], "900 K": [888, 689, 491, 294]}, "second": {"300 K": [806, 608, 411, 224], "600 K": [900, 702, 504, 308], "900 K": [943, 745, 546, 349]}, "third": {"300 K": [861, 663, 467, 287], "600 K": [939, 740, 542, 343], "900 K": [960, 762, 564, 365]}}, "conductivity_over_relaxation_time_1e18_per_ohm_m_s": {"300 K": [0.0021, 0.021, 0.2, 1.8], "600 K": [0.001, 0.01, 0.1, 0.98], "900 K": [0.00071, 0.0071, 0.07, 0.68]}, "conductivity_over_relaxation_time_by_axis_1e18_per_ohm_m_s": {"best conducting": {"300 K": [0.005, 0.05, 0.49, 4.2], "600 K": [0.0022, 0.022, 0.22, 2.0], "900 K": [0.0013, 0.013, 0.13, 1.3]}, "second": {"300 K": [0.00088, 0.0087, 0.087, 0.81], "600 K": [0.00059, 0.0059, 0.059, 0.58], "900 K": [0.00047, 0.0047, 0.047, 0.47]}, "third": {"300 K": [0.00035, 0.0035, 0.034, 0.34], "600 K": [0.00036, 0.0036, 0.036, 0.36], "900 K": [0.00033, 0.0033, 0.033, 0.33]}}, "fermi_level_below_the_valence_band_top_eV": {"300 K": [-0.18, -0.12, -0.06, 0.0], "600 K": [-0.43, -0.31, -0.19, -0.07], "900 K": [-0.69, -0.52, -0.34, -0.16]}, "conductivity_mass_in_electron_masses": {"300 K": [14, 14, 14, 16], "600 K": [27, 27, 27, 29], "900 K": [40, 40, 40, 41]}, "seebeck_mass_in_electron_masses": {"300 K": [8.5, 8.5, 8.5, 8.3], "600 K": [8.8, 8.8, 8.8, 8.7], "900 K": [8.5, 8.5, 8.5, 8.4]}, "highest_power_factor_over_relaxation_time_1e10_W_per_m_K2_s": {"300 K": 6.0, "600 K": 7.2, "900 K": 6.9}, "doping_at_that_power_factor_per_cm3": {"300 K": 1e+21, "600 K": 1e+21, "900 K": 1e+21}, "seebeck_coefficient_at_that_power_factor_microvolt_per_K": {"300 K": 183, "600 K": 272, "900 K": 317}, "gap_of_these_bands_eV": 3.21}, "structure": {"cell": {"a": 4.993, "b": 5.431, "c": 8.578, "alpha": 74.06, "beta": 89.55, "gamma": 63.44}, "sites": [["Bi", "2i", 0.2657, 0.5171, 0.7271], ["Mg", "1a", 0, 0, 0], ["F", "2i", -0.0012, 0.7433, 0.8737], ["F", "2i", 0.0507, 0.2481, 0.4617], ["F", "2i", 0.0633, 0.2571, 0.8044], ["F", "2i", 0.4433, 0.7539, 0.0599], ["F", "2i", 0.4455, 0.7507, 0.3805], ["F", "2i", 0.4688, 0.759, 0.7126]], "relaxed_in": "r²SCAN+rVV10", "starting_structure": "a guess, made by putting other elements into another crystal's structure, and relaxing or resizing it with learned potentials"}, "ground_state": {"method": "r²SCAN+rVV10", "program": "dft", "energy_above_hull_meV_per_atom": 0, "magnetic_order": "none"}, "notes_on_the_results": {"notes": ["The holes are so heavy that they may hop rather than move in bands, which the calculation assumes.", "The bands have a gap of 3.21 eV, against a gap of 3.17 eV without spin–orbit coupling.", "Within 0.3 eV of their top, the valence bands have maxima at Γ (one valley), at the zone-boundary point k = (0, 0, 0.5) (one valley, 0.09 eV lower), at a point near k = (0.37, 0.18, 0) (2 valleys, 0.09 eV lower), at the zone-boundary point k = (0.5, 0, 0) (one valley, 0.12 eV lower) and further off at other points. Here k is in the reciprocal axes of the conventional cell. Valleys with a barrier of under 15 meV between them count as one. Where two bands cross, the interpolation can make the crossing look like a valley.", "The sums count the calculated bands' states within 1.2 eV of the band edges, with BoltzTraP2's limit on the Fermi function's argument (fd._FD_XMAX) set to 60. For the second set, our script finds the mean squared velocity at each energy in bins of 0.005 meV, on up to eight randomly shifted k-meshes.", "BoltzTraP2 interpolated the bands from 690 k-points that symmetry leaves distinct, and misses further points near the edges by about 1 meV. The crystal's lattice planes lie up to 8.2 Å apart, so each k-point near a band edge was put on a line of 16 across the zone, at right angles to those planes. As a check, the sums were repeated with lines of half as many, and with a Fourier series that is smoother from one line to the next, each time with other random shifts. That changes the given tables of Seebeck coefficients and conductivities by 2% or less, with a coefficient's size taken as at least 86 μV/K and at most 500.", "The highest power factor is sought among the dopings of 10¹⁷ to 10²¹ per cm³ that give the coefficient the carriers' own sign, and leave the Fermi level within 0.5 eV of the gap. At 300, 600 and 900 K it is still rising at one of those limits.", "The remaining notes are on the crystal's structure and ground state.", "Learned potentials relaxed some other structures of this formula and put them higher, and DFT didn't calculate them, so one may still be lower."]}, "run_times": {"this_property": ["r²SCAN single point (15 atoms, 60 k-points): 12 s on 4 vCPUs (AMD EPYC).", "r²SCAN single point (15 atoms, 224 k-points): 12 s on 16 vCPUs (AMD EPYC).", "r²SCAN single point with band energies (15 atoms, 60 k-points, bands at 192 k-points): 10 s on 16 vCPUs (AMD EPYC).", "r²SCAN single point with band energies (15 atoms, 60 k-points, bands at 7 k-points): 11 s on 4 vCPUs (AMD EPYC).", "r²SCAN+SOC single point with band energies, 2 runs (15 atoms, 60 k-points): 27 s (bands at 105 k-points) and 28 s (bands at 114 k-points) on 16 vCPUs (AMD EPYC).", "r²SCAN+SOC single point with band energies, 3 runs (15 atoms, 60 k-points): from 45 s (bands at 168 k-points) to 3.4 min (bands at 169 k-points) on 16 vCPUs (Intel Xeon), summing to 5.5 min.", "BoltzTraP2, band interpolation and Boltzmann transport, 3 runs (15 atoms, 21 bands): from 21 s (346 irreducible k-points) to 38 s (690 irreducible k-points) on 4 vCPUs (AMD EPYC), summing to 90 s.", "BoltzTraP2, band interpolation and search for valleys (15 atoms, 21 bands, 191 irreducible k-points): 2 s on 4 vCPUs (AMD EPYC).", "Together these used 1.9 vCPU-hours."]}}